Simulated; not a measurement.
{"formula": "Cs2ZrBr5Cl", "space_group": "I4mm", "property": "refractive index and optical absorption", "method": {"name": "r²SCAN+rVV10 by independent particles, moved to HSE06's gap, without excitons, local fields, phonons or spin–orbit coupling", "program": "dft", "known_error": "In our tests on 54 crystals with direct gaps over 1.2 eV, it missed the refractive index measured below the gap by 3% on average, while Abbe numbers were about a quarter too high, and absorption near the edge was often only half the measured."}, "notes": ["The onsets share the error of HSE06's gap. In our tests on 150 semiconductors to which it gave 1 to 4 eV, HSE06 missed the measured gap by 0.3 eV on average, and was up to about 1 eV too narrow in ionic ones.", "Coordinates of k are in the reciprocal axes of the conventional cell.", "The remaining notes are on the crystal's structure and ground state.", "The gap of a halide in r²SCAN+rVV10 is typically 25 to 35% too narrow, by our tests."], "caution": "Some of these results are doubtful; see the notes after them.", "values": {"refractive_index_at_long_wavelengths": 1.89, "electronic_permittivity": 3.57, "refractive_index_at_589_nm": 1.95, "refractive_index_at_589_nm_by_polarisation": {"across c": 1.96, "along c": 1.93}, "birefringence_at_long_wavelengths": 0.024, "birefringence_at_589_nm": 0.031, "abbe_number": 19, "onset_of_direct_absorption_at_1_per_μm_eV": 3.98, "onset_above_band_gap_eV": 0.15, "onset_of_direct_absorption_at_10_per_μm_eV": 4.21, "direct_absorption_at_589_nm_per_μm": 0, "efficiency_of_an_ideal_solar_cell_0.5_μm_thick_by_direct_absorption_percent": 0.0}, "structure": {"cell": {"a": 7.586, "c": 10.707}, "sites": [["Cs", "4b", 0, 0.5, 0], ["Zr", "2a", 0, 0, 0.2479], ["Br", "2a", 0, 0, 0.4944], ["Br", "8c", 0.2456, 0.2456, 0.2503], ["Cl", "2a", 0, 0, 0.0181]], "relaxed_in": "r²SCAN+rVV10", "starting_structure": "a calculated one from the Alexandria database"}, "ground_state": {"method": "r²SCAN+rVV10", "program": "dft", "energy_above_hull_meV_per_atom": 2, "magnetic_order": "none"}, "notes_on_the_results": {"notes": ["Every transition is moved up by 0.76 eV, which makes the least direct gap 3.85 eV, as in HSE06. The band gap in HSE06 is 3.83 eV, and without phonons nothing is absorbed between the two.", "The transition across r²SCAN+rVV10's least direct gap, at the zone-boundary point k = (0, 0, 1), is forbidden or nearly so: its Kane energy 2|p|²/m is under 0.01 eV. The first transition at that point whose mean Kane energy is 1 eV or more lies 0.44 eV higher.", "The polarisations' onsets lie close together: their spread, from where one reaches 1 per μm to where all do, is 0.01 eV.", "Up to 11 eV, the mean ε₂, smoothed by 0.1 eV, has 5 peaks, of which the lowest in energy and the most prominent are 3.8 at 4.5 eV, 3.6 at 5.0 eV, 2.9 at 7.0 eV and 4.6 at 8.7 eV.", "Spin–orbit coupling, which is left out, narrows the band gap by 0.08 eV, and may move the onsets by as much."]}, "run_times": {"this_property": ["HSE06 single point with band energies (9 atoms, 16 k-points, bands at 3 k-points): 14 s on 16 vCPUs (Intel Xeon).", "r²SCAN+rVV10 single point with independent-particle optics (9 atoms, 75 k-points, 95 bands, k·p interpolation between the k-points): 88 s on 4 vCPUs (Intel Xeon).", "r²SCAN+rVV10 single point with independent-particle optics (9 atoms, 75 k-points, 1 k-point for the optics, 27 empty bands): 58 s on 4 vCPUs (Intel Xeon).", "Together these used 13 vCPU-minutes."]}}